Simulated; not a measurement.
{"formula": "MnCrTe4", "space_group": "P2/m", "property": "magnetic moments under pressure", "method": {"name": "r²SCAN+rVV10, from cells of slightly less and more volume with the shape and atoms relaxed, at 0 K", "program": "dft", "known_error": "In our tests of r²SCAN on three strongly magnetic metals, the net moment's fall with pressure was within 12% of the measured one in two of them, but three times too small in YFe₂, and in 29 crystals whose d ln m/d ln V was 1 or more, another meta-GGA found no magnetic order in half, and typically differed by a factor of two in the rest."}, "notes": ["Its molecules, chains or layers are only weakly bound to one another, so the modulus, and any slope per GPa, is rough.", "The values leave out spin–orbit coupling.", "The remaining notes are on the crystal's structure and ground state.", "r²SCAN+rVV10 can give a metal moments that are too large, or that the real one lacks, and can choose the wrong order."], "caution": "The crystal's structure or ground state is in some doubt; see the notes after the results.", "values": {"log_moment_slope_with_log_volume": 0.53, "hydrostatic_bulk_modulus_GPa": 35.4}, "structure": {"cell": {"a": 5.943, "b": 3.922, "c": 6.769, "beta": 90.23}, "sites": [["Mn", "1a", 0, 0, 0], ["Cr", "1f", 0, 0.5, 0.5], ["Te", "2m", 0.2534, 0, 0.335], ["Te", "2n", 0.2461, 0.5, 0.8354]], "relaxed_in": "r²SCAN+rVV10", "starting_structure": "a calculated one from the Alexandria database"}, "ground_state": {"method": "r²SCAN+rVV10", "program": "dft", "energy_above_hull_meV_per_atom": 0, "magnetic_order": "antiferromagnetic", "kind_of_order_is_decided_in_this_method": false}, "notes_on_the_results": {"notes": ["With 2% less and more volume (steps of 0.02 in ln V), and the shape and atoms relaxed, in the same magnetic order, the pressure changes by +0.76 and −0.65 GPa, which is a bulk modulus of 35.4 GPa. Each 1% of volume changes a by 0.62%, b by 0.17% and c by 0.21%, and the angles too.", "The integral of the spin density's size, which is 1.40 μB per atom, changes by −1.06% when squeezed and by +1.08% when stretched, so d ln m/d ln V is 0.53.", "The remaining notes are on the crystal's structure and ground state.", "The magnetic order is undecided, since the lowest states are too close to rank with confidence."]}, "run_times": {"this_property": ["r²SCAN+rVV10 relaxation in a fixed cell, 9 runs (12 atoms, 270 k-points, spin-polarised): from 22 s (1 step) to 44 s (4 steps) on 16 vCPUs (AMD EPYC), summing to 4.7 min."]}}